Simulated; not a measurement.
{"material": "amorphous HfO₂", "defect": "interstitial Br", "method": "These results are calculated by density functional theory, in the hybrid HSE06 unless a key names another functional. The film is modelled by 6 periodic cells, with no surface, which were chosen from 12 for a low energy and a wide gap. First the learned potential PET-MAD-S 1.6 quenched them from the melt at about 70 K/ps, with springs to keep hot anions from pairing. r²SCAN then aged each by keeping whichever of over 100 local disturbances lowered it, and r²SCAN+rVV10 relaxed it to zero stress. Plain r²SCAN then relaxed its atoms once more. Each site is a random hollow of a cell. The film only relaxes about the defect, and isn't melted or annealed with it, so an impurity that was there during growth may be bonded otherwise. The search can move the defect by a bond or more, and to another place at each charge. Our plane-wave PAW DFT code relaxed each charge at fixed volume and spin, first in r²SCAN (500 eV) from distorted starts and from the neighbouring charges' structures, and then in HSE06 (450 eV) from the best of those, at Γ. Spin–orbit coupling and zero-point motion are left out. Charged cells have Kumagai and Oba's correction, and vertical levels that of Gake et al., both in our own code, with the film's dielectric constants from perturbation theory in r²SCAN, at Γ in one to three of its cells.", "known_error": "In our tests, mostly on vacancies, H and main-group guests in oxides and nitrides, a site's thermodynamic level in HSE06 moved by 0.05 eV in VASP at the same structures (root mean square), by 0.2 in a cell four times as large, and by 0.2 with 60% more starts, which moved a mean of six sites by 0.1. Most hardly moved, and a few by 1 eV or more. Those starts moved HSE06's vertical levels by 0.4 eV, and formation energies in both HSE06 and r²SCAN by 0.2, apart from two sites in Si₃N₄. Where we compared them, HSE06's gaps of such cells lay from about 1.5 eV under measured ones (SiO₂ and AlN) to about 1 over (Nb₂O₅), so whether a level near an edge is in a real film's gap isn't settled.", "check_against_measurements": "In HSE06, eleven vertical levels in amorphous oxides were 0.9 eV from measured absorption, photoemission and detrapping energies (root mean square), which misses our bar of 0.6, though an absorption also has the attraction that these leave out. The error in a change was 1.2 eV, against 2.1 for predicting none. HSE06's thermodynamic levels in two silicate glasses failed against redox potentials in melts: under 80% of pairs were in order, and changes were worse than predicting none. A melt compensates each charge and these cells don't, and the errors follow the defect's charge, by about 1 eV for each unit.", "definitions": "A level is the Fermi level at which two relaxed charges are equal in energy, whatever barrier lies between them. A vertical level keeps the atoms of its first charge, and has no attraction between electron and hole. Each method's edges are its own highest filled and lowest empty levels of the same cell with nothing added. They can be tail states, and they and the film's own traps can lie on the miscoordinated atoms that a fast quench leaves. U is the level at which a charge gains an electron less that at which it loses one. It is given only at sites where every carrier is on or beside the defect, so its mean needn't be the difference of the mean levels. A carrier counts as spread if under about half of it lies in a sphere of 15 atoms' volume. So small a cell can't hold a shallow, hydrogen-like state. A state with no unpaired electron is spin-restricted. Each method has its own state of each charge, which is the lowest that it found, except that one with a spread carrier has to be 0.7 eV lower to count, and one with a carrier trapped elsewhere 0.5 eV. Charges that weren't tried can be lower, as the film itself can trap further carriers. A bond is any contact within 0.45 Å of the covalent radii's sum that no third atom bridges at over 80°. Formation energies have the Fermi level at the method's own valence edge, and exchange atoms with solid Br₂. They leave out what the glass itself gained, where undoing the defect shows a gain. An atom's spin or share is that in its Voronoi cell.", "charges_tried": ["+1", "0", "−1"], "site": "6 of 6", "place_angstrom": [5.64, 5.38, 10.15], "the_host_cells_atoms_by_number_of_bonds_in_r2scan": {"Hf": {"5": 1, "6": 12, "7": 19, "8": 4}, "O": {"2": 3, "3": 42, "4": 25, "5": 2}}, "structure_before_relaxing_made_from_the_r2scan_host": {"lattice_angstrom": [[11.318, 0.218, -0.187], [0.216, 10.967, -0.018], [-0.187, -0.018, 10.689]], "positions_angstrom": {"Hf1": [10.1, 7.27, 6.88], "Hf2": [10.08, 7.34, -0.16], "Hf3": [4.22, 4.71, 1.27], "Hf4": [3.18, 8.56, 7.41], "Hf5": [4.3, 5.72, 5.97], "Hf6": [0.74, 1.91, 9.26], "Hf7": [3.31, 7.65, 10.53], "Hf8": [9.92, 6.94, 3.65], "Hf9": [4.31, 1.42, 3.61], "Hf10": [8.03, 4.73, 6.18], "Hf11": [7.99, 10.23, 10.1], "Hf12": [1.18, 5.61, 9.34], "Hf13": [7.8, 1.91, 4.42], "Hf14": [5.63, 3.45, 8.88], "Hf15": [8.94, 9.8, 5.06], "Hf16": [10.22, 3.78, 3.94], "Hf17": [-0.33, 9.79, 8.67], "Hf18": [8.78, 4.35, 9.51], "Hf19": [6.71, 10.39, 2.45], "Hf20": [6.57, 7.14, 8.35], "Hf21": [2.04, 3.28, 3.38], "Hf22": [1.45, 6.5, 2.17], "Hf23": [1.15, 5.49, 5.66], "Hf24": [7.9, 4.55, 2.11], "Hf25": [3.75, 8.6, 3.21], "Hf26": [6.62, 7.55, 4.53], "Hf27": [10.22, 2.08, 1.03], "Hf28": [1.9, 0.21, 1.03], "Hf29": [3.78, 1.9, 6.77], "Hf30": [4.54, -0.04, 9.56], "Hf31": [0.54, 1.5, 5.99], "Hf32": [6.94, 7.34, 1.05], "Hf33": [6.18, 10.42, 6.59], "Hf34": [1.08, 9.06, 5.13], "Hf35": [10.05, 9.96, 1.89], "Hf36": [8.76, 1.84, 7.6], "O37": [9.69, 5.17, 2.56], "O38": [3.11, 9.21, 5.15], "O39": [9.78, 5.43, 5.28], "O40": [1.72, 8.12, 3.36], "O41": [7.88, 0.41, 6.14], "O42": [3.01, 9.28, 1.21], "O43": [3.91, 9.16, 9.28], "O44": [-0.02, 0.03, 1.91], "O45": [1.46, 3.71, 9.03], "O46": [4.67, 6.93, 7.61], "O47": [5.22, 1.12, 5.49], "O48": [6.82, 5.11, 8.75], "O49": [8.09, 9.11, 1.48], "O50": [5.84, 8.35, 2.53], "O51": [0.67, 3.43, 5.29], "O52": [7.43, 2.56, 8.99], "O53": [6.85, 9.63, 4.55], "O54": [2.89, 4.73, 4.82], "O55": [10.83, 1.2, 7.48], "O56": [6.56, 8.44, 6.69], "O57": [8.64, 3.49, 0.59], "O58": [6.64, 10.46, 8.54], "O59": [4.18, 3.32, 2.84], "O60": [8.41, 6.46, 7.53], "O61": [6.31, 1.42, 3.07], "O62": [10.65, 7.96, 8.67], "O63": [4.65, 7.15, 4.48], "O64": [10.56, 7.67, 1.81], "O65": [8.84, 0.55, 0.82], "O66": [4.28, 10.51, 7.26], "O67": [7.81, 4.04, 4.18], "O68": [8.43, 6.07, 0.42], "O69": [6.09, 5.48, 1.71], "O70": [6.28, 10.68, 0.41], "O71": [13.85, 1.58, 2.38], "O72": [8.97, 2.56, 2.78], "O73": [8.68, 7.77, 5.19], "O74": [9.27, 3.87, 7.57], "O75": [4.69, 10.48, 3.01], "O76": [0.48, 5.53, 3.71], "O77": [0.31, 5.68, 7.47], "O78": [3.1, 5.57, 10.33], "O79": [8.67, 10.98, 3.39], "O80": [-0.68, 5.29, -0.74], "O81": [1.95, 1.55, 7.47], "O82": [4.43, 3.86, 7.11], "O83": [10.03, 2.55, 9.59], "O84": [2.17, 4.61, 1.87], "O85": [4.95, 3.51, 10.67], "O86": [4.87, 1.65, 8.45], "O87": [10.4, 9.15, 3.78], "O88": [9.76, 2.22, 5.3], "O89": [2.78, 1.97, 4.98], "O90": [3.51, 6.84, 1.9], "O91": [2.57, 6.8, 6.28], "O92": [0.65, 10.94, 4.84], "O93": [10.21, 9.42, -0.15], "O94": [1.0, 6.91, 0.3], "O95": [5.38, 7.29, 10.3], "O96": [8.98, 0.03, 8.69], "O97": [7.32, 2.83, 6.29], "O98": [11.37, 7.46, 5.24], "O99": [12.01, 2.19, 11.05], "O100": [2.2, 7.41, 8.86], "O101": [10.13, 9.39, 6.61], "O102": [0.15, 2.76, 2.81], "O103": [7.8, 8.15, 9.74], "O104": [3.03, 0.9, 10.38], "O105": [7.86, 6.76, 3.06], "O106": [1.33, 9.34, 7.2], "O107": [0.72, -0.22, 9.83], "O108": [6.39, 5.84, 5.77], "Br109": [5.64, 5.38, 10.15]}}, "gap_in_hse06_ev": 5.61, "gap_in_r2scan_ev": 4.49, "levels": [{"charges": "+1/0", "above_valence_edge_in_hse06_ev": 2.36, "below_conduction_edge_in_hse06_ev": 3.25, "above_valence_edge_in_r2scan_ev": 1.5}, {"charges": "0/−1", "above_valence_edge_in_hse06_ev": 2.03, "below_conduction_edge_in_hse06_ev": 3.58, "above_valence_edge_in_r2scan_ev": 1.36}, {"charges": "+1/−1", "above_valence_edge_in_hse06_ev": 2.19, "below_conduction_edge_in_hse06_ev": 3.42, "above_valence_edge_in_r2scan_ev": 1.43}], "vertical_levels": [{"from_charge": "+1", "to_charge": "0", "above_valence_edge_in_hse06_ev": 5.07, "below_conduction_edge_in_hse06_ev": 0.54}, {"from_charge": "0", "to_charge": "+1", "above_valence_edge_in_hse06_ev": 0.28, "below_conduction_edge_in_hse06_ev": 5.33}, {"from_charge": "0", "to_charge": "−1", "above_valence_edge_in_hse06_ev": 3.69, "below_conduction_edge_in_hse06_ev": 1.92}], "u_by_charge_in_hse06_ev": {"0": -0.33}, "states_in_hse06": [{"charge": "+1", "unpaired_electrons": 0, "carriers": "on or beside the defect", "lowest_of_the_charges_tried_at_fermi_levels": "below 2.19 eV", "formation_energy_in_r2scan_ev": 0.32, "correction_included_in_hse06_ev": 0.3, "bonds_of_the_added_Br": "O at 1.83, Hf at 3.04 Å", "new_bonds_between_anions": ["O85–Br109 at 1.83 Å"], "other_minima": [{"uncorrected_energy_over_this_in_hse06_ev": 0.39, "unpaired_electrons": 0}], "unpaired_electrons_tried_in_either_method": [0, 2], "starts": {"HSE06": 2, "r²SCAN": 23}, "largest_force_ev_per_angstrom": 0.03, "relaxed_positions_of_atoms_that_moved_over_0.15_angstrom": {"Hf14": [5.88, 3.39, 8.41], "O57": [8.85, 3.57, 0.65], "O82": [4.47, 3.79, 6.91], "O85": [5.01, 3.72, 10.38], "O97": [7.18, 2.93, 6.53], "Br109": [5.8, 2.52, 11.51]}}, {"charge": "0", "unpaired_electrons": 1, "carriers": "on or beside the defect", "formation_energy_in_r2scan_ev": 1.82, "bonds_of_the_added_Br": "Hf at 2.89 Å", "atoms_with_most_spin": [{"atom": "O85", "spin": 0.5, "from_the_added_atom_angstrom": 2.3, "bonds": "Hf at 1.99, Hf at 2.02 Å"}, {"atom": "Br109", "spin": 0.42}], "unpaired_electrons_tried_in_either_method": [1], "starts": {"HSE06": 1, "r²SCAN": 21}, "largest_force_ev_per_angstrom": 0.021, "relaxed_positions_of_atoms_that_moved_over_0.15_angstrom": {"O57": [8.97, 3.63, 0.58], "O61": [6.3, 1.32, 3.21], "O70": [6.29, 10.52, 0.42], "O78": [2.98, 5.67, 10.42], "O85": [4.5, 3.85, 10.32], "Br109": [6.05, 2.54, 11.48]}}, {"charge": "−1", "unpaired_electrons": 0, "lowest_of_the_charges_tried_at_fermi_levels": "above 2.19 eV", "formation_energy_in_r2scan_ev": 3.18, "correction_included_in_hse06_ev": -0.13, "bonds_of_the_added_Br": "Hf at 2.79, Hf at 2.83, Hf at 2.95 Å", "other_minima": [{"uncorrected_energy_over_this_in_hse06_ev": 0.24, "unpaired_electrons": 0}], "unpaired_electrons_tried_in_either_method": [0], "starts": {"HSE06": 2, "r²SCAN": 13}, "largest_force_ev_per_angstrom": 0.019, "relaxed_positions_of_atoms_that_moved_over_0.15_angstrom": {"Hf12": [1.01, 5.75, 9.38], "Hf22": [1.62, 6.44, 2.05], "O45": [1.31, 3.83, 9.16], "O57": [9.03, 3.66, 0.62], "O61": [6.29, 1.3, 3.25], "O64": [10.25, 7.81, 1.82], "O78": [2.61, 5.85, 10.78], "O80": [-0.84, 5.39, -0.9], "O84": [2.23, 4.52, 1.99], "O85": [4.31, 4.26, 10.09], "O90": [3.66, 6.84, 2.03], "O94": [0.64, 6.9, 0.4], "Br109": [6.09, 2.63, 11.51]}}]}